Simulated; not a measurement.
{"material": "amorphous C₄₉H₄₀B₁₁ at 1.410 g/cm³", "nominal_atomic_percent": {"B": 11.0, "C": 49.0, "H": 40.0}, "how_its_cells_were_made": "Learned potentials (NEPs) cooled 6 melts of about 138 atoms (starting temperature 3500 to 4000 K) at 7.6 to 35 K/ps, at the stated density. Of several coolings of each, the amorphous one of lowest energy was annealed by the learned potential PET-MAD. The amorphous ones were 5 from NEP89. VASP, in r²SCAN+rVV10 without spin, then relaxed each glass's atoms at 0 K. Springs hindered gas molecules from forming while it was hot. The density is an input. So fast a quench leaves far more dangling bonds than a real film has, and the composition may really crystallise or unmix.", "remarks": ["Some of these results are doubtful; see the notes after them."], "cell": "Number 4 of 5. One cell's values scatter about the glass's.", "atoms_in_the_cell": {"B": 15, "C": 67, "H": 55}, "structure": {"method": "A learned potential's quench, last relaxed in r²SCAN+rVV10 by our DFT code.", "cubic_cell_side_angstrom": 10.638, "positions_angstrom": {"B": [[6.67, 6.37, 6.32], [7.47, 2.37, 8.07], [5.06, 5.42, 5.15], [5.84, 0.59, 2.96], [10.16, 6.17, 5.61], [1.76, 1.72, 6.94], [1.06, 4.26, 5.61], [5.4, 10.51, 4.97], [2.18, 2.32, 2.58], [6.86, 1.22, 0.92], [3.6, 2.61, 0.48], [8.3, 9.9, 5.01], [5.31, 2.08, 9.46], [6.47, 5.84, 1.55], [9.92, 1.89, 9.28]], "C": [[0.73, 3.91, 9.94], [1.37, 8.09, 3.84], [4.26, 6.95, 8.32], [9.87, 9.71, 4.92], [8.78, 1.5, 10.34], [8.88, 6.7, 4.86], [3.27, 1.48, 3.2], [3.74, 8.25, 4.48], [1.0, 9.31, 3.15], [4.53, 1.54, 1.11], [5.55, 1.12, 0.04], [2.78, 6.21, 6.53], [4.91, 8.0, 5.15], [10.53, 9.96, 3.58], [2.97, 1.01, 4.63], [2.25, 10.52, 8.82], [5.98, 1.88, 8.06], [6.04, 4.46, 5.78], [3.16, 6.93, 9.33], [8.02, 2.27, 0.78], [3.59, 10.55, 6.7], [1.38, 3.91, 0.49], [8.57, 1.38, 8.74], [2.14, 2.77, 1.06], [5.95, 9.03, 5.08], [7.29, 8.74, 5.26], [6.37, 1.02, 4.47], [10.14, 6.12, 7.14], [5.94, 2.41, 4.55], [4.96, 6.22, 1.57], [2.41, 2.15, 5.49], [6.69, 3.35, 5.19], [6.92, 0.04, 1.98], [6.73, 4.82, 7.04], [8.49, 10.5, 8.48], [9.19, 9.87, 9.67], [2.27, 0.28, 7.34], [0.17, 5.13, 7.84], [7.84, 3.71, 7.25], [0.5, 2.69, 9.09], [4.43, 1.08, 2.45], [2.14, 6.45, 5.36], [8.48, 1.7, 5.57], [7.69, 3.73, 0.47], [6.87, 4.32, 1.63], [9.63, 8.57, 9.94], [4.51, 7.47, 1.67], [0.2, 5.12, 9.28], [4.27, 3.22, 9.83], [8.26, 7.64, 7.19], [0.87, 5.66, 4.96], [1.47, 3.01, 4.83], [5.17, 6.78, 5.99], [0.78, 4.05, 7.09], [4.07, 6.7, 7.01], [9.29, 0.2, 0.03], [0.9, 2.6, 3.57], [7.76, 0.73, 4.93], [9.75, 7.36, 9.22], [2.48, 7.57, 4.47], [0.93, 2.81, 7.71], [7.57, 6.96, 1.5], [7.81, 7.36, 5.77], [10.41, 6.28, 9.9], [3.98, 0.25, 5.45], [9.36, 7.1, 7.84], [8.03, 3.12, 5.78]], "H": [[8.79, 4.13, 7.58], [7.41, 7.71, 2.28], [5.27, 7.19, 8.67], [4.95, 2.68, 4.22], [2.58, 9.49, 8.93], [4.87, 4.08, 10.19], [5.99, 3.69, 1.8], [5.18, 8.32, 1.72], [1.76, 1.83, 0.6], [5.39, 2.39, 7.29], [10.24, 8.79, 5.36], [0.12, 3.26, 3.18], [4.46, 5.24, 4.14], [3.23, 2.75, 5.92], [10.58, 6.41, 0.33], [8.66, 2.25, 1.67], [8.61, 4.3, 0.31], [7.49, 4.22, 2.54], [10.3, 10.5, 5.56], [1.57, 9.7, 2.31], [6.61, 9.75, 1.5], [3.64, 3.63, 9.04], [1.26, 10.63, 9.25], [3.3, 7.72, 10.07], [1.51, 10.3, 6.81], [2.12, 0.31, 4.52], [3.13, 5.99, 9.89], [9.14, 7.38, 4.04], [0.48, 7.52, 4.03], [4.24, 9.93, 7.32], [9.45, 1.46, 5.99], [10.02, 8.48, 0.32], [3.45, 7.7, 1.72], [7.13, 3.8, 10.17], [2.32, 5.52, 7.22], [3.73, 9.15, 3.88], [7.89, 10.53, 2.47], [8.78, 3.78, 5.29], [5.43, 0.06, 10.4], [7.52, 7.5, 0.55], [6.04, 4.88, 7.89], [5.98, 0.8, 7.87], [8.59, 6.57, 1.6], [9.71, 10.62, 1.01], [2.93, 0.52, 9.39], [10.16, 0.17, 3.02], [8.43, 5.85, 4.33], [8.97, 10.25, 7.53], [0.53, 1.57, 3.66], [0.84, 5.61, 3.87], [4.22, 5.42, 1.55], [2.19, 7.07, 8.86], [7.46, 10.14, 8.42], [1.49, 4.87, 1.0], [7.59, 8.28, 7.76]]}}, "density": {"method": "It's an input.", "g_per_cm3": 1.41}, "pressure": {"method": "The static pressure at that density, in r²SCAN+rVV10 by our DFT code.", "known_error": "It was within 1.5 GPa of VASP's in 19 films. It depends on the quench, and isn't a prediction of a deposited film's stress.", "gpa": -0.4}, "thermal_conductivity": {"method": "Calculated by the harmonic theory of Allen and Feldman, in r²SCAN+rVV10 without spin, by our plane-wave PAW DFT code. That relaxed the cell's atoms again at its volume, to 0.003 eV/Å, and found its force constants by perturbation theory, at 500 eV and the k-point (¼, ¼, ¼). They were interpolated to 4×4×4 wavevectors. The long-ranged forces of the Born charges are left out in this cell, where the filled and empty levels at that k-point, which may be a defect's, lie within 0.5 eV, and the levels there are smeared by 0.05 eV. A mode's diffusivity sums its couplings to the others by the heat flux, and we gave that sum's delta function a Gaussian's standard deviation of 2.3 meV, which is four spacings of the lower half of the modes. The modes have Bose–Einstein statistics, and the structure is frozen at every temperature. Anharmonicity, the long free paths of sound waves, any electrons' heat and a film's interfaces are left out.", "known_error": "It failed its check, and can read far too low. For 17 films of silicon nitride, silicon and carbon at room temperature, it gave a median 0.7 of the measured value, and 0.4 to 1.0 for eight in ten. It told them apart no better than one constant does. Hydrogenated silicon came out at a third of the measured value, and a bulk diamond-like carbon at under a tenth. Three carbon films read 0.8 to 1.5 at room temperature, and 0.4 to 0.9 at 100 K.", "at_300_k_w_per_m_k": 0.728, "along_x_y_and_z_at_300_k_w_per_m_k": [0.76, 0.905, 0.52], "by_temperature_w_per_m_k": {"100 K": 0.289, "150 K": 0.428, "200 K": 0.547, "250 K": 0.647, "300 K": 0.728, "400 K": 0.848, "500 K": 0.928, "600 K": 0.982}}, "notes_on_the_results": {"remarks": ["1 of the 6 melts ended with crystallites or stacked layers, and is left out."]}, "run_times": ["r²SCAN+rVV10 relaxation, perturbation theory and Allen–Feldman sums in our DFT code (137 atoms): 674 s on 16 vCPUs (AMD EPYC)."]}